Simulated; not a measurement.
{"formula": "Ga2O3", "space_group": "C2/m", "property": "point defect", "of": {"defect": "interstitial Ar"}, "method": {"name": "DD-RSH-CAM supercell at one k-point, with the atoms relaxed from where r²SCAN left them after a search in PBEsol, and corrected for its size, with r²SCAN's changes of energy in a larger supercell of 160 atoms", "program": "VASP 6.6.1, with our DFT code for the band gap and the permittivities, and pydefect 0.10.1 for the correction", "known_error": "This sort of defect wasn't checked systematically, but donors' levels deeper than 0.1 eV were 0.4 eV from measured ones on average, and anion vacancies' 0.2 eV; those tests had no larger supercell and no relaxation in the hybrid. This method failed a later check on impurities of many sorts, though it would have passed without the cases in Ge. It missed 6 of 24 measured levels, and we allowed at most a fifth. With each missed one put at a band edge, it was off by 19% of the gap on average, and a guess of mid-gap by 28%. That leaves out 82 more, which it hadn't settled or hadn't been run for. Of the 17 in hosts other than Ge it missed 3, and was off by 14%, against that guess's 25%."}, "notes": ["Charges from +2 to −2 were calculated, in a supercell of 80 atoms whose images lie 9.5 Å apart. There, at one mean-value k-point, away from Γ, VASP relaxed 34 defect structures with PBEsol, and then, with r²SCAN, the best at each charge that the defect held. A relaxation stops, often at its first step in the second functional, once it is predicted to gain under 4 meV more in the first or 8 meV in the second, and that gain is counted. One that runs out of steps may have up to 50 meV left. The size correction (after Kumagai and Oba) uses a static permittivity of 10.0 to 12.4 by axis.", "Each charge's spin was chosen at a k-point that splits degenerate levels, and in PBEsol unless another came close there, so a higher one may be the true one. Only its likeliest places were calculated, so a lower one may have been missed. Only the nearest neighbours are listed, so longer bonds may be left out.", "In our tests on nine oxides of Zn, Cd or main-group metals, DD-RSH-CAM's gap was always wider than the measured one, by 0.7 eV on average. So this gap may be too wide, and levels may lie nearer one edge or both than is given.", "The remaining notes are on the crystal's structure and ground state.", "The gap in r²SCAN is typically 20 to 30% too narrow, by our tests."], "caution": "Some of these results are doubtful; see the notes after them.", "structure": {"cell": {"a": 12.255, "b": 3.039, "c": 5.808, "beta": 103.81}, "sites": [["Ga", "4i", 0.0905, 0, 0.2948], ["Ga", "4i", 0.3413, 0, 0.1855], ["O", "4i", 0.1642, 0, 0.6092], ["O", "4i", 0.1733, 0, 0.0635], ["O", "4i", 0.4963, 0, 0.7562]], "relaxed_in": "r²SCAN", "starting_structure": "a measured one from the Crystallography Open Database"}, "values": {"host_band_gap_eV": 5.73, "stable_charges": null, "transition_levels": [{"charges": "+2/+1", "above_valence_band_eV": null, "below_conduction_band_eV": null}, {"charges": "+1/0", "above_valence_band_eV": null, "below_conduction_band_eV": null}]}, "ground_state": {"method": "r²SCAN", "program": "our DFT code", "energy_above_hull_meV_per_atom": 0, "magnetic_order": "none"}, "notes_on_the_results": {"notes": ["Where this defect is positive, the Ar atom itself probably stays neutral, and the carriers lie mostly on the host's atoms, so those levels aren't Ar's own. It wasn't tested whether the same distortion would hold them without the Ar, and no barrier to it was calculated.", "VASP then relaxed the perfect cell and three of the defect's structures in DD-RSH-CAM, on the same lattice. The perfect cell's atoms moved by up to 0.05 Å, which gained 0.13 eV, and the defect's structures were given the same moves beforehand. The valence-band top is the perfect cell's highest level, moved by r²SCAN's step from its k-point to the true top. The gap of 5.73 eV is DD-RSH-CAM's by our DFT code on r²SCAN's structure, plus the 0.06 eV by which relaxing widened it at the cell's k-point. DD-RSH-CAM's share of exact exchange falls from 100% at short range to 26% at long range, which is the inverse of the crystal's electronic permittivity, and is half way between at 0.3 Å.", "The study in r²SCAN has these doubts. At a charge of +1, but for the move of the valence-band top to HSE06's, holes are bound hardly more deeply than in the perfect crystal, if at all, and may lie on the host. So that charge isn't counted. Whether a charge more positive than 0 is stable isn't known, since that turns on an energy that this method can't give. The hybrid started only from its structures, so a level beside a charge of +1 isn't settled here either.", "With r²SCAN, VASP also relaxed the states that are stable or nearly so in a larger supercell, of 160 atoms whose images lie 12.2 Å apart, and corrected them likewise. That changed their energies by +0.16 eV at +2, +0.05 eV at +1 and 0.00 eV at 0. DD-RSH-CAM wasn't run in that cell, and its energies at those charges are given the same changes. A still larger cell might move a level by up to as much again, either way.", "As the Fermi level rises through the gap, the defect's charge seems to go from +2 to +1, then 0. (+2/+1) isn't settled, and came out 1.77 eV above the valence-band top and 3.96 eV below the conduction-band bottom. (+1/0) isn't settled, and came out 2.54 eV above the valence-band top and 3.19 eV below the conduction-band bottom. No negative state was found to be stable in the gap.", "Counting from the valence-band top, the study from r²SCAN's energies, in HSE06's gap of 4.2 eV, has (+2/+1) at 1.12 eV; (+1/0) at 1.20 eV. That puts (+2/+1) 3.06 eV and (+1/0) 2.98 eV below HSE06's conduction-band bottom. Not all of that study's levels are settled.", "At a charge of 0, it has 5 O at 2.29 to 2.62 Å and 3 Ga at 2.49 to 2.58 Å, and one O atom has moved 1.0 Å away from it. At a charge of +1, with one unpaired electron and 69% of the atoms' spin on one O, it has 3 O at 2.06 to 2.50 Å, and one Ga atom has moved 1.2 Å away from it. At a charge of +2, it has 1 O at 1.64 Å, and one Ga atom has moved 1.3 Å away from it.", "The defect's own relaxation in DD-RSH-CAM gained 0.30 eV at +2, 0.23 eV at +1 and 0.12 eV at 0.", "The following capture's numbers are only for information, and aren't settled, since its level isn't. At a charge of +1 the defect can capture an electron from the conduction-band bottom, which frees 3.19 eV. The atoms then move, by 14.2 amu^½ Å in mass-weighted distance, and give 2.46 eV to phonons, so the emission peaks at 0.73 eV. Of that relaxation, 0.37 eV is the correction for the cell's size, mostly for the ions' polarisation beyond it. The motion and its forces are only those within the cell. By the forces that set off that motion, the phonons' mean energy is 49 meV, and so the Huang–Rhys factor is 50. That makes the band 0.82 eV wide at half its height in the cold, and 0.95 eV at 300 K. The two states' parabolas cross 0.05 eV up, which is the classical barrier to capture without light. Any error in DD-RSH-CAM's gap passes into these energies.", "This defect has settled charges or levels only in r²SCAN, so no other functional confirms them.", "Across a series of dopants between the atoms in this crystal, r²SCAN, HSE06 and DD-RSH-CAM mostly agree on the trend of the levels that all three give as values. Among 9 dopants, 30 pairs of those levels have the same charges and lie at least 5% of the gap apart in some functional, and all three put 28 of these pairs in the same order. That leaves out any level that one of them doesn't settle, on which they may agree less. On whether a dopant can turn positive, negative, both or neither anywhere in the gap, they agree for 9 of the 9 whose stable charges all three give."]}, "run_times": {"this_property": ["Our DFT code, r²SCAN DFPT permittivity and Born charges with their ground state (10 atoms, 96 k-points, further k-points of its own for the field's response): 20 s on 4 vCPUs (AMD EPYC 9R45).", "Our DFT code, RPA@r²SCAN dielectric matrix at one q-point with its ground state (10 atoms, 6 k-points, 943 empty bands, 150 eV screening cutoff): 6 s on 16 vCPUs (AMD EPYC).", "Our DFT code, DD-RSH-CAM single point (10 atoms, 72 k-points): 25 s on 16 vCPUs (AMD EPYC).", "Our DFT code, DD-RSH-CAM's screened stand-in single point with band energies (10 atoms, 72 k-points, bands at 5 k-points): 52 s on 16 vCPUs (AMD EPYC).", "Our DFT code, r²SCAN single point (10 atoms, 96 k-points): 14 s on 4 vCPUs (Intel Xeon).", "Our DFT code, HSE06 single point with band energies (10 atoms, 72 k-points, bands at 5 k-points): 32 s on 16 vCPUs (Intel Xeon).", "Our DFT code, r²SCAN single point with band energies (10 atoms, 200 k-points, bands at 4 k-points): 5 s on 4 vCPUs (Intel Xeon).", "Our DFT code, r²SCAN DFPT Γ-point phonons, permittivity and Born charges with their ground state (10 atoms, 96 k-points, further k-points of its own for the field's response): 20 s on 16 vCPUs (Intel Xeon).", "pydefect, finite-size charge corrections, 32 runs: 1 to 3 s each on 4 vCPUs (AMD EPYC), summing to 70 s.", "Its runs, timed or not, include those on the perfect crystal, and the semilocal search for the defect's structures."]}}